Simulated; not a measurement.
{"formula": "La6N5S", "space_group": "C2/m", "property": "optical response and colour of a metal", "method": {"name": "r²SCAN", "program": "dft", "known_error": "In our tests on 21 metals, its reflectance near 633 nm missed the measured one by 4 percentage points in the median, but by 19 to 28 in copper, TiN and AuAl₂, and in an earlier test by 38 in VN."}, "notes": ["The spectrum is that of independent particles, without local fields or spin–orbit coupling. The free electrons' damping isn't calculated, but taken as 0.1 eV. The transitions between bands are smeared by 0.1 eV, and their lifetimes, which would smooth peaks and dips, are left out.", "A reflectance is a flat surface's at normal incidence, and the colour is that of its mirror reflection in daylight. They and ε are means over polarisations. The film is free-standing and has that mean ε, and the sunlight is AM1.5G. The sphere is far smaller than the wavelength, and a value for a range is a mean over photon energy.", "r²SCAN misplaces the f levels of La, so the transitions from or to them are unreliable.", "The lowest plasmon is taken as the first energy at which ε₁ rises through zero with an ε₂ under 2, or under 5 if that zero is sharp. The strongest peak of energy loss can lie far higher."], "structure": {"cell": {"a": 6.633, "b": 11.487, "c": 6.606, "beta": 109.63}, "sites": [["La", "4i", 0.2347, 0, 0.7707], ["La", "8j", 0.2334, 0.1795, 0.2451], ["N", "2a", 0, 0, 0], ["N", "4g", 0, 0.332, 0], ["N", "4h", 0, 0.169, 0.5], ["S", "2d", 0, 0.5, 0.5]], "relaxed_in": "r²SCAN", "starting_structure": "a calculated one from the Alexandria database"}, "values": {"unscreened_plasma_energy_of_free_electrons_eV": 2.97, "least_unscreened_plasma_energy_over_polarisations_eV": 2.88, "polarisation_of_plasmon_and_onset": "none, as they are those of the mean ε", "lowest_plasmon_eV": 1.14, "interband_onset_eV": null, "width_of_clear_window_above_plasmon_eV": 0.56, "reflectance_percent": {"450 nm": 22, "550 nm": 22, "633 nm": 22, "650 nm": 21}, "permittivity_at_633_nm": {"ε1": 6.7, "ε2": 2.7}, "interband_ε2": {"0.5 eV": 3.9, "0.75 eV": 0.84, "1 eV": 0.33, "1.25 eV": 0.22, "1.5 eV": 0.35, "2 eV": 2.7, "3 eV": 3.6, "5 eV": 6.9}, "colour_CIELAB": {"L*": 54, "a*": -1, "b*": 0, "C*": 1}, "sunlight_absorbed_by_an_opaque_piece_percent": 71, "daylight_through_a_10_nm_film_percent": 67, "width_of_hyperbolic_range_eV": 0.0, "absorption_of_a_small_sphere_in_water_um2_per_um3": {"400 to 700 nm": 8.1, "700 to 1350 nm": 12}, "mean_interband_ε2_from_800_to_2500_nm": 0.73}, "ground_state": {"method": "r²SCAN", "program": "dft", "energy_above_hull_meV_per_atom": 33, "magnetic_order": "none"}, "notes_on_the_results": {"notes": ["The free electrons' plasma energy is 2.97 eV (3.1 nearly perpendicular to the bc plane, 2.9 along b and 2.9 at 5° from c). With the transitions between bands, the lowest plasmon lies at 1.14 eV, where the mean ε₁ rises through zero and ε₂, with the free electrons' part, is 0.84.", "Up to 8 eV, the mean ε₂ of the transitions between bands has a local peak of 10 at 7.3 eV. It is already over 1 at 0.3 eV, the lowest energy that is looked at, so no onset is given. But it falls under 1 higher up. Counting only energies below 5 eV, it stays there longest from 0.72 eV, and that stretch ends at 1.71 eV. It stays under 1 from the plasmon up to 1.71 eV, which is a clear window of 0.56 eV.", "Between 0.5 and 5 eV, a small sphere of it in water absorbs with its most prominent peak at 0.97 eV, where its cross-section for each volume is 72 μm² per μm³ and ε is −3.8 + 1.3i for the polarisation that absorbs most. The sphere's plasmon needs ε₁ near −3.5 and a small ε₂.", "From 7.58 eV to 7.74 eV, ε₁ is negative for one polarisation and positive for another. But to count as hyperbolic it has to be larger in size than ε₂ in both, and no such range is 0.05 eV wide. Within that stretch it comes nearest at 7.66 eV, where ε is −0.80 + 10i at 27° from c and 0.76 + 9.9i along b.", "The remaining notes are on the crystal's structure and ground state.", "The ground state's Fermi level lies about 0.8 eV above a gap of about 0.3 eV, with 1 electron between them for every 12 atoms."]}, "run_times": {"this_property": ["r²SCAN single point with independent-particle optics (12 atoms, 294 k-points, 192 bands, k·p interpolation between the k-points): 69 s on 16 vCPUs (AMD EPYC)."]}}